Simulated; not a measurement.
{"formula": "FrCuVF6", "space_group": "Imma", "property": "Bader charges", "method": {"name": "r²SCAN+U (U = 1 eV on V), with Bader's analysis of the density", "program": "our DFT code", "known_error": "In our tests on over 100 crystals, our DFT code's and VASP's mean charges of an element differed by 0.01 e in the median, and by about 0.3 e at most, in perchlorates, where our DFT code's match a calculation with all the electrons."}, "notes": ["Sites are numbered by element in the order of the structure's list, and are given only where an element's atoms differ by 0.05 e or more.", "A Bader charge is not an oxidation state: in a salt it's usually smaller, and in an alloy it also counts how the atoms share the space.", "Our own script averages the atoms' charges, and gives any maximum of the density on a bond between two like atoms of a non-metal or metalloid to those atoms.", "The values leave out spin–orbit coupling.", "The remaining notes are on the crystal's structure and ground state.", "Nearly all the compounds of Fr from which the hull is built are copies of like elements' compounds, so a missing competing phase is likelier than usual.", "A non-collinear magnetic order, of which none was calculated, may be lower.", "r²SCAN+U can choose the wrong magnetic order, or give one to a crystal that really has none."], "caution": "The crystal's structure or ground state is in some doubt; see the notes after the results.", "structure": {"cell": {"a": 7.112, "b": 7.568, "c": 10.572}, "sites": [["Fr", "4e", 0, 0.25, 0.6217], ["Cu", "4c", 0.25, 0.25, 0.25], ["V", "4a", 0, 0, 0], ["F", "4e", 0, 0.25, 0.3106], ["F", "4e", 0, 0.25, 0.9384], ["F", "16j", 0.192, 0.0496, 0.1212]], "relaxed_in": "r²SCAN+U (U = 1 eV on V)", "starting_structure": "a guess, made by putting other elements into another crystal's structure, with its cell estimated from like compounds, by learned potentials and a fit to DFT's volumes"}, "values": {"mean_charges_e": {"Fr": 0.96, "Cu": 1.44, "V": 2.13, "F": -0.76}, "charges_of_unlike_sites_e": {"F1": -0.72, "F2": -0.78, "F3": -0.76}, "mean_basin_volumes_Å3": {"Fr": 40.7, "Cu": 8.7, "V": 7.7, "F": 14.2}}, "ground_state": {"method": "r²SCAN+U", "program": "our DFT code", "energy_above_hull_meV_per_atom": 0, "magnetic_order": "ferrimagnetic", "kind_of_order_is_decided_in_this_method": false}, "notes_on_the_results": {"notes": ["The remaining notes are on the crystal's structure and ground state.", "The magnetic order is undecided, since the lowest states are too close to rank with confidence.", "The gap depends on the order: in r²SCAN+U and on the same k-points, another state, with opposed spins and no net moment, has a gap that is 0.08 eV wider.", "In its magnetic order, a distortion shifts atoms by up to 0.01 Å, which is averaged out in the structure that is given.", "The crystal has moments on Cu, which has no U, and in our tests on such compounds the gap in r²SCAN+U was typically a third of HSE06's."]}, "run_times": {"this_property": ["Our DFT code, r²SCAN+U single point with Bader charges (18 atoms, 144 k-points, spin-polarised): 35 s on 16 vCPUs (AMD EPYC)."]}}